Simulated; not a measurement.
{"formula": "C2H8Br2CdN4S2", "space_group": "Pnma", "property": "relaxed structure and formation energy", "method": {"name": "r²SCAN+rVV10", "program": "dft", "known_error": "On molecular and organic crystals with hydrogen in our tests, none with a Hubbard U, it put 14 formation energies 0.1 eV per atom below their measured enthalpies, and made volumes 5% too small, on average. Its competing phases and elements may have used any of our builds. Put on one zero, their energies agreed within 0.13 meV per atom in nine of ten, but about one magnetic run in fifty ended in another state."}, "notes": ["The hull is built from a list of measured and predicted phases of these elements, in the same method. Most of those were relaxed by a learned potential and then loosely by DFT, which in a few left the potential's cell as it was.", "The formation energy leaves out zero-point energy, which matters with so much hydrogen, and in our tests those of compounds rich in N–H bonds lay 0.06 to 0.19 eV per atom below their measured enthalpies.", "The cohesive energy is relative to free atoms, and not to free molecules.", "An organic compound can lie far above the hull and still keep, since its bonds change only over high barriers.", "The groups are judged by their atoms' distances, and leave out bonds to metals.", "A label such as N1 counts that element's sites, in the structure's order.", "Our list of phases has no other structure of this formula, so none was compared.", "In a crystal of molecules, the gap in r²SCAN+rVV10 was typically 35 to 45% narrower than by G₀W₀ in our tests."], "structure": {"cell": {"a": 12.396, "b": 13.692, "c": 5.907}, "sites": [["Cd", "4c", 0.1435, 0.25, 0.2266], ["C", "8d", 0.122, 0.5071, 0.1612], ["N", "8d", 0.1243, 0.6004, 0.2223], ["N", "8d", 0.132, 0.0145, 0.9436], ["H", "8d", 0.1119, 0.62, 0.3849], ["H", "8d", 0.1274, 0.6536, 0.1028], ["H", "8d", 0.1279, 0.0843, 0.887], ["H", "8d", 0.1391, 0.5395, 0.8276], ["S", "8d", 0.1065, 0.0791, 0.3712], ["Br", "4c", 0.113, 0.25, 0.7806], ["Br", "4c", 0.3641, 0.25, 0.2337]], "relaxed_in": "r²SCAN+rVV10", "before_relaxation": {"source": "a measured one from the Crystallography Open Database", "space_group": "Pnma", "cell": {"a": 13.052, "b": 13.542, "c": 5.989}, "sites": [["Cd", "4c", 0.1559, 0.25, 0.2187], ["C", "8d", 0.1202, 0.5065, 0.17], ["N", "8d", 0.1159, 0.5988, 0.23], ["N", "8d", 0.1353, 0.0115, 0.952], ["H", "8d", 0.1055, 0.615, 0.3789], ["H", "8d", 0.1231, 0.6484, 0.1236], ["H", "8d", 0.1387, 0.0713, 0.9049], ["H", "8d", 0.1415, 0.5368, 0.8601], ["S", "8d", 0.104, 0.0828, 0.3659], ["Br", "4c", 0.1221, 0.25, 0.7846], ["Br", "4c", 0.3605, 0.25, 0.2428]]}}, "values": {"formation_energy_eV_per_atom": -0.398, "energy_above_hull_meV_per_atom": 68, "cohesive_energy_eV_per_atom": 3.75, "band_gap_eV": 3.61, "gap_is_direct": false, "least_direct_gap_eV": 3.62, "density_g_per_cm3": 2.81, "volume_Å3_per_atom": 13.19, "magnetic_order": "none", "covalent_groups_of_non_metals_per_formula_unit": {"CH4N2S": 2}, "dimensions_of_bonding": 0, "is_polar": false, "nearest_neighbours_Å": {"N–H": 1.01, "C–N": 1.32, "C–S": 1.72, "H–Br": 2.36, "Cd–S": 2.53}, "neighbours": {"Cd": "2 S at 2.53 Å and 4 Br (2 at 2.66 to 2.74 and 2 at 3.29 to 3.47 Å) [CdS₂Br₄ octahedron, uneven bonds, angles 69 to 108°]", "C": "2 N at 1.32 and 1.33 Å (118° apart) and 1 S at 1.72 Å", "N1 and N2": "2 H at 1.01 Å (118° apart) and 1 C at 1.32 to 1.33 Å", "H1 and H2": "1 N at 1.01 Å, facing 1 Br at 2.55 to 2.74 Å (N–H···Br 151 to 165°)", "H3": "1 N at 1.01 Å, facing 1 Br at 2.36 Å (N–H···Br 176°)", "H4": "1 N at 1.01 Å, facing 1 Br at 2.94 Å (N–H···Br 148°)", "S": "1 C at 1.72 Å and 1 Cd at 2.53 Å (C–S–Cd 112°)", "Br1": "2 H at 2.36 Å (bonded to other atoms) and 2 Cd at 2.66 and 3.29 Å (Cd–Br–Cd 165°)", "Br2": "2 H at 2.55 Å (bonded to other atoms) and 2 Cd at 2.74 and 3.47 Å (Cd–Br–Cd 177°)"}, "shortest_distances_of_other_pairs_Å": {"Cd–C": 3.55, "Cd–N": 3.64}, "lowest_mixture_of_other_formulas": [{"formula": "NH4Br", "space_group": "P-43m", "share_of_atoms": 0.632, "formation_energy_eV_per_atom": -0.6, "structure_is_from": "the Materials Project"}, {"formula": "N2", "space_group": "P4_2/mnm", "share_of_atoms": 0.105, "formation_energy_eV_per_atom": -0.047, "structure_is_from": "the Materials Project"}, {"formula": "CdS", "space_group": "P6_3mc", "share_of_atoms": 0.105, "formation_energy_eV_per_atom": -0.786, "structure_is_from": "the Materials Project"}, {"formula": "C", "share_of_atoms": 0.105}, {"formula": "S", "share_of_atoms": 0.053}], "energy_above_that_mixture_meV_per_atom": 68}, "measured": ["Measured at an unlisted temperature: a = 13.052 Å, b = 13.542 Å and c = 5.989 Å (Acta Crystallographica C, 1998; COD 2007647). The relaxed volume is 5.3% smaller. In the measured cell, the relaxed fractional coordinates put every atom but H within 0.17 Å of its measured place, and every H within 0.25 Å. A measured place of H is often rough, above all where it was found with X-rays, which hardly see H and put it too near the atom that it is bonded to."], "notes_on_the_results": {"notes": ["DFT reaches this structure both by itself and after a learned potential has taken the relaxation's first steps. No distortion of lower symmetry was looked for, except any that an order of spins or orbitals brings, so the crystal may be unstable against one.", "Its volume ends 5% smaller than in the measured structure from which it began. The calculation leaves out thermal and zero-point expansion.", "Through its 2 S and 4 Br, Cd shares corners with 4 Cd (Cd–Br–Cd 165 to 177°) and 2 C. Through its 2 N and 1 S, C shares a corner with 1 Cd.", "The strongest bonds, judged by their lengths, form separate CdC₂N₄H₈S₂Br₂ groups, and the shortest contact between those is H–Br at 2.55 Å. Between atoms other than H it is C–N at 3.21 Å.", "The formation energy is relative to hcp Cd, graphite, N₂ molecules, H₂ molecules, orthorhombic S₈ and solid Br₂.", "The relaxed crystal is itself among the listed phases, one from the Materials Project, and the Materials Project or the COD lists a sample in its space group.", "No moments survive from a start with parallel spins.", "The band gap is indirect, from a point near k = (0, 0, 0.4) to Γ. The least direct gap lies at Γ. Here k is in the reciprocal axes of the conventional cell."]}, "run_times": {"relaxation_and_ground_state": ["The learned potential PET-MAD, first guess at the structure, which DFT may not use (76 atoms): 19 s on 4 vCPUs (Intel Xeon).", "r²SCAN+rVV10 single point, 2 runs (76 atoms, 8 k-points, spin-polarised): 49 to 67 s each on 4 vCPUs (Intel Xeon 6975P-C).", "r²SCAN+rVV10 relaxation, 3 runs (76 atoms): from 25 s (40 k-points, 2 steps) to 50 s (8 k-points, 11 steps) on 16 vCPUs (AMD EPYC), summing to 1.9 min.", "r²SCAN+rVV10 relaxation (76 atoms, 12 k-points, 2 steps): 42 s on 4 vCPUs (Intel Xeon 6975P-C).", "r²SCAN+rVV10 single point with band energies (76 atoms, 12 k-points, bands at 39 k-points): 37 s on 16 vCPUs (Intel Xeon).", "r²SCAN+rVV10 single point with band energies (76 atoms, 12 k-points, bands at 18 k-points): 3 s on one H100 GPU.", "Together these used 51 vCPU-minutes and 3 s of an H100."]}}